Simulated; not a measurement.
{"formula": "Ba2V4Te3O18", "space_group": "C2/c", "property": "the gap and the moments in a hybrid functional", "method": {"name": "a hybrid functional, starting from the crystal as relaxed in r²SCAN", "program": "dft", "settings": {"hybrid": "r2SCANh"}, "run_in": "r²SCANh", "as_run": ["The DFT code calculated the crystal as relaxed in r²SCAN, with no atom moved, in r²SCANh, which has 10% exact exchange at every range, with the rest of exchange and correlation from r²SCAN."], "in_general": "Bands and any moments are made self-consistent in the hybrid from the ground state's magnetic order, with atoms held and without spin–orbit coupling. The less a crystal screens, the more exact exchange it needs. In our tests against 125 nonmagnetic solids' measured gaps, HSE06 was mostly nearer where PBE0 gave under 5 eV, which averaged 0.5 too wide. PBE0 was nearer above. Beyond 6.5 eV both fell short. The DFT code gives the levels and the moments, and our own scripts find the band edges among them."}, "notes": ["The DFT code calculated the crystal as relaxed in r²SCAN, with no atom moved, in r²SCANh, which has 10% exact exchange at every range, with the rest of exchange and correlation from r²SCAN."], "structure": {"cell": {"a": 19.897, "b": 5.672, "c": 14.824, "beta": 99.09}, "sites": [["Ba", "8f", 0.1648, 0.0761, 0.2937], ["V", "8f", 0.0169, 0.1014, 0.101], ["V", "8f", 0.2264, 0.0269, 0.0881], ["Te", "4e", 0, 0.635, 0.25], ["Te", "8f", 0.1102, 0.3965, 0.9681], ["O", "8f", 0.0264, 0.1814, 0.9822], ["O", "8f", 0.0442, 0.1438, 0.6848], ["O", "8f", 0.054, 0.2205, 0.3764], ["O", "8f", 0.0793, 0.278, 0.1483], ["O", "8f", 0.0909, 0.3157, 0.843], ["O", "8f", 0.167, 0.1209, 0.9872], ["O", "8f", 0.1962, 0.1863, 0.6443], ["O", "8f", 0.1942, 0.4258, 0.4359], ["O", "8f", 0.2371, 0.252, 0.1593]], "relaxed_in": "r²SCAN", "starting_structure": "a measured one from the Crystallography Open Database"}, "values": {"band_gap_by_r²SCANh_in_eV": 3.97}, "notes_on_the_results": {"notes": ["Band gap (r²SCANh): 3.97 eV, indirect, from the zone-boundary point k = (0.5, 0.5, 0) to a point near k = (0, 0.14, 0). The least direct gap is 4.01 eV, at the zone-boundary point k = (0.5, 0.5, 0). r²SCAN's own gap is 3.20 eV, and its least direct gap is 3.23 eV. Here k is in the reciprocal axes of the conventional cell."]}, "run_times": {"this_calculation": ["r²SCANh single point with band energies (54 atoms, 10 k-points, bands at 5 k-points): 58 s on 32 vCPUs (AMD EPYC)."]}}